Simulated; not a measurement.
{"formula": "MnGa4", "space_group": "Im-3m", "property": "sound speeds, the Debye temperature, and rough estimates of the thermal conductivity", "method": {"name": "Christoffel's equation for sound, starting from the crystal as relaxed in rVV10", "program": "VASP 6.6.1", "run_in": "rVV10", "by_quantity": ["Debye temperature, longitudinal speed of sound, transverse speed of sound: rVV10, from the elastic constants"], "in_general": "The elastic constants, from strained cells in the ground state's own method, give the speeds and the Debye temperature. Cahill's model gives the conductivity of a glass, and Slack's formula a rough one for the crystal, with no scattering calculated and the anharmonicity guessed from Poisson's ratio. In our test on 51 measured crystals, with r²SCAN's elastic constants, Slack's was typically off by a factor of 2.6, either way. The ground state's own program gives the stresses. Our own scripts fit the elastic constants to them, and apply the published formulas."}, "values": {"longitudinal_sound_speed_of_a_polycrystal_in_km/s": 5.11, "shear_sound_speed_of_a_polycrystal_in_km/s": 3.09, "Debye_mean_of_the_sound_speeds_in_km/s": 3.41, "highest_sound_speed_in_any_direction_in_km/s": 5.22, "lowest_sound_speed_in_any_direction_in_km/s": 2.9, "acoustic_impedance_of_a_polycrystal_in_MRayl": 31.4, "Debye_temperature_from_the_elastic_constants_in_K": 387, "least_lattice_thermal_conductivity_at_300_K_by_Cahill's_model_in_W/(m_K)": 0.83, "lattice_thermal_conductivity_at_300_K_by_Slack's_formula_in_W/(m_K)": null}, "structure": {"cell": {"a": 5.65}, "sites": [["Mn", "2a", 0, 0, 0], ["Ga", "8c", 0.25, 0.25, 0.25]], "relaxed_in": "rVV10", "starting_structure": "a calculated one from the Materials Project"}, "notes_on_the_results": {"notes": ["Sound, from the elastic constants by VASP's rVV10: in a polycrystal 5.11 km/s lengthwise and 3.09 in shear, from a bulk modulus of 82.3 GPa, a shear modulus of 58.6 GPa and a density of 6.15 g/cm³. Its acoustic impedance is 31.4 MRayl.", "The three waves' speeds in km/s are 4.96, 3.22 and 3.22 along a. Over all directions they range from 2.90 to 5.22.", "Debye temperature: 387 K, from a mean speed of 3.41 km/s, which is over the single crystal's directions and weights the slowest waves most.", "Cahill's model gives 0.83 W/(m K) at 300 K for the conductivity that its lattice would have as a glass, which is roughly the least that it could have.", "In rVV10 it is a metal, whose electrons carry and scatter heat, so Slack's estimate is left out."]}, "run_times": {"this_calculation": ["The learned potential PET-OMat, finite-difference Hessian to precondition DFT's relaxation, 3 runs (10 atoms): 1 s each on 4 vCPUs (Intel Xeon), summing to 3 s.", "VASP, rVV10 relaxation in a fixed cell for the elastic constants, 3 runs (10 atoms, 10×10×10 k-mesh, spin-polarised, 1 step): 5.0 to 12 min each on 16 vCPUs (Intel Xeon), summing to 28 min.", "Together these used 7.4 vCPU-hours."]}}